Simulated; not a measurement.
{"formula": "Mg2Cr3VS8", "space_group": "R-3m", "property": "relaxed structure and formation energy", "method": {"name": "r²SCAN", "program": "dft", "known_error": "On compounds other than oxides and halides in our tests, it missed measured formation enthalpies by 0.06 eV per atom and volumes by 1.6% on average. Its competing phases and elements may have used one too. Put on one zero, their energies agreed within 0.13 meV per atom in nine of ten, but about one magnetic run in fifty ended in another state."}, "notes": ["A learned potential took the relaxation's first steps, and DFT finished it. No distortion of lower symmetry was looked for, except any that an order of spins or orbitals brings, so the crystal may be unstable against one.", "The hull is built from a list of measured and predicted phases of these elements, in the same method. Most of those were relaxed by a learned potential and then loosely by DFT, which in a few left the potential's cell as it was.", "In our tests the cohesive energies of 22 transition metals missed by 0.4 eV per atom on average, and a compound carries its elements' errors in proportion.", "A label such as S1 counts that element's sites, in the structure's order.", "Our list of phases has no other structure of this formula, so none was compared.", "The relaxed crystal is itself among the listed phases, one from the Materials Project.", "r²SCAN can choose the wrong magnetic order, or give one to a crystal that really has none."], "caution": "Some of these results are doubtful; see the notes after them.", "structure": {"cell": {"a": 7.219, "c": 17.659}, "sites": [["Mg", "6c", 0, 0, 0.3754], ["Cr", "9d", 0.5, 0, 0.5], ["V", "3a", 0, 0, 0], ["S", "6c", 0, 0, 0.2375], ["S", "18h", 0.1509, 0.8491, 0.0883]], "relaxed_in": "r²SCAN", "before_relaxation": {"source": "a calculated one from the Materials Project", "space_group": "R-3m", "cell": {"a": 7.239, "c": 17.702}, "sites": [["Mg", "6c", 0, 0, 0.3752], ["Cr", "9d", 0.5, 0, 0.5], ["V", "3a", 0, 0, 0], ["S", "6c", 0, 0, 0.2368], ["S", "18h", 0.1498, 0.8502, 0.088]]}}, "values": {"formation_energy_eV_per_atom": -1.258, "energy_above_hull_meV_per_atom": 19, "cohesive_energy_eV_per_atom": 4.27, "band_gap_eV": 0.35, "gap_is_direct": false, "least_direct_gap_eV": 0.55, "density_g_per_cm3": 3.2, "volume_Å3_per_atom": 18.97, "magnetic_order": "ferromagnetic", "kind_of_order_is_decided_in_this_method": false, "net_moment_μB_per_formula_unit": 11.0, "dimensions_of_bonding": 3, "is_polar": false, "nearest_neighbours_Å": {"Mg–S": 2.42, "Cr–S": 2.43, "V–S": 2.45}, "neighbours": {"Mg": "4 S (3 at 2.42 and 1 at 2.44 Å) [MgS₄ tetrahedron]", "Cr": "6 S at 2.43 Å [CrS₆ octahedron, angles 84 to 96°]", "V": "6 S at 2.45 Å [VS₆ octahedron, angles 84 to 96°]", "S1": "3 Cr at 2.43 Å and 1 Mg at 2.44 Å", "S2": "1 Mg at 2.42 Å, 2 Cr at 2.43 Å and 1 V at 2.45 Å"}, "shortest_distances_of_other_pairs_Å": {"Cr–V": 3.61, "Cr–Cr": 3.61}, "lowest_mixture_of_other_formulas": [{"formula": "MgCr2S4", "space_group": "Fd-3m", "share_of_atoms": 0.75, "formation_energy_eV_per_atom": -1.248, "structure_is_from": "the Materials Project"}, {"formula": "V5S8", "space_group": "C2/m", "share_of_atoms": 0.116, "formation_energy_eV_per_atom": -1.2, "structure_is_from": "the Materials Project"}, {"formula": "MgS", "space_group": "Fm-3m", "share_of_atoms": 0.071, "formation_energy_eV_per_atom": -1.677, "structure_is_from": "the Materials Project"}, {"formula": "V3S4", "space_group": "C2/m", "share_of_atoms": 0.062, "formation_energy_eV_per_atom": -1.304, "structure_is_from": "the Materials Project"}], "energy_above_that_mixture_meV_per_atom": 19}, "notes_on_the_results": {"notes": ["Through its 4 S, Mg shares corners with 9 Cr and 3 V. Through its 6 S, Cr shares edges with 4 Cr and 2 V, and corners with 6 Mg. Through its 6 S, V shares edges with 6 Cr, and corners with 6 Mg.", "The formation energy is relative to hcp Mg, antiferromagnetic bcc Cr, bcc V and orthorhombic S₈.", "The magnetic order is undecided, since an order that lay near or below parallel spins in rougher runs has no final run on this structure.", "A distortion to a lower symmetry strains the crystal by up to 0.6% and shifts atoms by up to 0.02 Å, which is averaged out in the structure that is given.", "The band gap is indirect, from the zone-boundary point k = (0, 0.5, 1) to Γ. Both edges of the gap belong to the majority spin. The least direct gap within one spin lies at the zone-boundary point k = (0, 0.5, 1). Here k is in the reciprocal axes of the conventional cell.", "Without a U, the gap in r²SCAN of a compound with moments on an open d shell can be several times too narrow."]}, "run_times": {"relaxation_and_ground_state": ["The learned potential PET-OMat, first guess at the structure, which DFT may not use (14 atoms): 9 s on 4 vCPUs (Intel Xeon).", "r²SCAN single point (14 atoms, 50 k-points, spin-polarised): 27 s on 4 vCPUs (AMD EPYC).", "r²SCAN single point, 5 runs (spin-polarised): from 12 s (14 atoms, 6×6×6 k-mesh, light settings) to 29 s (14 atoms, 8×8×8 k-mesh) on 16 vCPUs (AMD EPYC), summing to 1.8 min.", "r²SCAN relaxation (14 atoms, 196 k-points, spin-polarised, 6 steps): 62 s on 16 vCPUs (AMD EPYC).", "r²SCAN single point (14 atoms, 6×6×6 k-mesh, light settings): 22 s on 4 vCPUs (AMD EPYC).", "r²SCAN single point, 12 runs (spin-polarised): from 12 s (14 atoms, 6×6×6 k-mesh, light settings) to 3.8 min (28 atoms, 256 k-points) on 16 vCPUs (AMD EPYC), summing to 11 min.", "r²SCAN relaxation, 3 runs (28 atoms, spin-polarised): from 38 s (32 k-points, 5 steps) to 3.4 min (256 k-points, 2 steps) on 16 vCPUs (AMD EPYC), summing to 5.1 min.", "r²SCAN single point with band energies, 2 runs (14 atoms, 144 k-points, spin-polarised): 31 s (bands at 10 k-points) and 54 s (bands at 141 k-points) on 16 vCPUs (AMD EPYC).", "Together these used 5.5 vCPU-hours."]}}